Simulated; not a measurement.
{"formula": "Tl2CoBr4", "space_group": "P2_1/m", "property": "magnetic ordering temperature, exchange couplings and magnons", "method": {"name": "r²SCAN+U+rVV10 (U = 2.3 eV on Co) fit to collinear orders' energies, with a classical Monte Carlo", "program": "The DFT code and UppASD 6.0.2", "known_error": "On oxides and fluorides with a U it was mostly too low, and came within a quarter of the measured ordering temperature for 7 of 9 in our first test but only 1 of 11 in a second, where it gave 0.1 to 2 times the measured one, and it was far too high for a ferromagnetic iodide."}, "notes": ["These values belong to the calculated collinear order, which may well not be the real one, and another order would have others.", "The couplings are from the energies of collinear orders, with the relaxed crystal held. 17 runs were made, in cells of up to 28 atoms. The k-meshes have 12 to 24 points.", "The Curie–Weiss temperature is much rougher than an ordering temperature, and can have the wrong sign where couplings compete.", "A coupling's neighbours are the number of such pairs that an atom of its first site has, on average.", "With the same couplings, quantum spins S would have mean-field and Curie–Weiss temperatures (S + 1)/S times as large as these classical ones.", "With a U the couplings and magnons may still be too strong. Classical spins order too low, which can hide that in the temperature.", "The values leave out spin–orbit coupling.", "The remaining notes are on the crystal's structure and ground state.", "In our tests on five chlorides and bromides, the gap in r²SCAN with a U was up to 1.5 eV too narrow.", "r²SCAN+U+rVV10 can choose the wrong magnetic order, or give one to a crystal that really has none."], "caution": "Some of these results are doubtful; see the notes after them.", "structure": {"cell": {"a": 6.924, "b": 7.269, "c": 9.39, "beta": 109.81}, "sites": [["Tl", "2e", 0.1972, 0.25, 0.0361], ["Tl", "2e", 0.2923, 0.25, 0.585], ["Co", "2e", 0.7993, 0.25, 0.2159], ["Br", "2e", 0.5697, 0.25, 0.3579], ["Br", "2e", 0.6254, 0.25, 0.9449], ["Br", "4f", -0.0288, 0.4921, 0.7147]], "relaxed_in": "r²SCAN+U+rVV10 (U = 2.3 eV on Co)", "starting_structure": "a calculated one, made by putting other elements into a structure from the Materials Project or the Crystallography Open Database and relaxing it with the learned potential PET-OMat"}, "values": {"neel_temperature_K": null, "mean_field_temperature_K": null, "curie_weiss_temperature_K": -9.4, "model_keeps_the_order": null, "magnon_bandwidth_meV": null, "mean_spins_with_what_they_induce_μB": {"Co": 3.0}, "chief_couplings": [{"pair": "Co–Co", "distance_Å": 5.95, "neighbours": 2, "spins": "half opposed", "J_meV": -0.11}, {"pair": "Co–Co", "distance_Å": 6.27, "neighbours": 2, "spins": "half opposed", "J_meV": -0.1}, {"pair": "Co–Co", "distance_Å": 6.71, "neighbours": 2, "spins": "half opposed", "J_meV": -0.21}, {"pair": "Co–Co", "distance_Å": 6.92, "neighbours": 2, "spins": "opposed", "J_meV": -0.11}, {"pair": "Co–Co", "distance_Å": 7.27, "neighbours": 2, "spins": "opposed", "J_meV": -0.61}, {"pair": "Co–Co", "distance_Å": 9.39, "neighbours": 2, "spins": "parallel", "J_meV": -0.07}]}, "ground_state": {"method": "r²SCAN+U+rVV10", "program": "dft", "energy_above_hull_meV_per_atom": 6, "magnetic_order": "antiferromagnetic"}, "notes_on_the_results": {"notes": ["They are fitted to E = −Σ J e·e over pairs of unit vectors, so a positive J favours parallel spins. There are 7 couplings, out to 9.4 Å, which take in those of longer bonds. Of the couplings, 1 is too small to tell from none, and taken as none. The fit misses the energies by 0.07 meV per spin, where those energies span 2.1 meV per spin. So large a misfit could hide weak couplings that matter, so the results are rough.", "All of one atom's couplings add up to: Co +1.31 meV. In such a sum each counts as positive where it favours this order. In the model, parallel spins lie 1.9 meV per spin above this order, with the structure held.", "Cooled in UppASD, the model ends in another collinear order, 0.14 meV per spin below this order. That gain is 17.3% of the cooled state's energy. In that state the Co–Co pairs at 6.27 Å that are opposed in this order have a mean cosine of +0.99, and the Co–Co pairs at 9.39 Å that are parallel in this order have a mean cosine of −1.00. The gain is under twice what the fit misses its own energies by, so it doesn't show which state is really lower.", "In a classical Monte Carlo (UppASD) the cooled state orders at 3.6 K, against 6.1 K in mean field. Since that state isn't the collinear order that was calculated, neither of its temperatures is given as a value. In one direction its order has next to no stiffness, since its layers or chains are hardly coupled or since couplings cancel, and a lone layer or chain of such spins never quite orders. So the Monte Carlo's figure is only an estimate: the temperature at which the order spreads across the finite sample that was simulated, or across one of its layers. Whether and where the real crystal orders would depend on its anisotropy and on quantum fluctuations, which are left out."]}, "run_times": {"this_property": ["r²SCAN+U+rVV10 single point, 15 runs (28 atoms, 12 k-points, spin-polarised): 12 to 32 s each on 16 vCPUs (Intel Xeon), summing to 5.3 min.", "r²SCAN+U+rVV10 single point, 2 runs (14 atoms, 24 k-points, spin-polarised): 23 to 35 s each on 4 vCPUs (Intel Xeon).", "UppASD, classical Heisenberg Monte Carlo temperature scan with the model's ground state (4 spins and 24 couplings per cell, supercells of some thousands of spins): 47 s on 16 vCPUs (AMD EPYC).", "Together these used 1.7 vCPU-hours."]}}